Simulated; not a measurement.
{"material": "amorphous SiO₂/largely crystalline HfO₂ with an oxide layer of Eu, at 3.6×10¹⁴ cations/cm²", "family": "thinner and thicker dipole layers between amorphous silica and largely crystalline hafnia", "design": {"dopant": "Eu", "codopant": null, "share": 50, "cations": 4}, "added_cations_1e14_per_cm2": {"Eu": 3.63}, "method": "Learned potentials made this structure. NEP89 quenched the two films, and PET-MAD relaxed them, and then, with every mass set to 25 u, melted the middle of the stack at 5000 K, held it at 3200 K for 4.5 ps, cooled it to 1400 K in 9 ps and then to 100 K, and relaxed it. r²SCAN in VASP at 420 eV (PAW, Γ point, dipole correction) then relaxed it for up to 12 steps, towards 0.12 eV/Å. Atoms tagged 0 stayed where the potentials put them, and those tagged 2 moved as one body. A threshold shift is the vacuum step of a blank, which is the same stack with a layer of HfO₂, less this stack's. The learned potential is poor for open 4f shells, so it melted Y in place of Eu, and only the DFT relaxation tells the two apart. There Eu is trivalent, with its 4f electrons held in the core, so their levels are left out of the gap. Our DFT code has no PAW file of Eu, Gd or Yb with 4f in the core, so VASP calculated these cells. The undoped ones are our DFT code's. The blank's layer has as many cations as this one. What HSE06 adds to the blank is taken from a blank with eight. No cell was tested for whether bonds still join the silica to the hafnia.", "check_against_measurements": "At this dose the method failed its check. With La, Al and Y, mean shifts from the blank were 0.165 V off, where predicting no shift gives 0.166, though the three came out in the measured order. From the stack with no layer, which wasn't the check's zero, they were 0.05 V off. The measured values were interpolated or scaled from other doses, and the other elements and quantities are unchecked at this one. No measured shift was compared for Eu.", "limits": "There is no silicon channel, gate metal or fixed charge, and the layer was put at the interface by hand. The potentials have no explicit long-range electrostatics. PET-MAD's energies favour large dipoles more than r²SCAN's do, so it probably exaggerates differences between layers. The slab's free faces can set its gap. The melt's height is fixed by an assumed volume for each oxide, which the added thickness mostly repeats.", "note": "This is one small glass. Its step scatters from glass to glass by 0.6 to 1.2 V, depending on the layer, so only the mean of many is a prediction. A state's shares are of its weight inside VASP's PAW spheres, and another division would give other shares.", "zero_of_the_shifts": "The blank only adds HfO₂ to HfO₂, which should shift nothing, yet its vacuum step lies 0.21 ± 0.05 V from that of the stack with no layer, for an unknown cause. So the zero of these shifts is unsure by about that much, and those from the blank were mostly more negative than the measured ones.", "threshold_shift_of_all_cells_V": {"mean": -0.26, "standard_error": 0.078, "cells": 127, "mean_from_the_stack_with_no_layer": -0.049}, "r2SCAN": {"vacuum_step_hafnia_less_silica_eV": -0.477, "slab_gap_eV": 4.124, "highest_filled_state_shares": {"Si": 0.0, "O": 0.89, "Hf": 0.08, "Eu": 0.04}, "lowest_empty_state_shares": {"Si": 0.06, "O": 0.25, "Hf": 0.49, "Eu": 0.19}, "threshold_shift_V": -0.684, "largest_force_left_eV_per_angstrom": 0.083, "dopants": {"Eu": {"effective_coordination_number": 5.07, "oxygen_bond_angstrom": 2.293, "share_of_its_oxygens_on_Si": 0.33, "share_of_its_oxygens_on_Hf": 0.86}}, "Si_O_Si_bridges": 44, "oxygens_on_one_Si": 8, "O_O_bonds": 0}, "structure_from_the_learned_potentials": {"cell_angstrom": [10.5, 10.5, 28.0], "elements": "Si Si O O Si O O Si O Si Si Si O O O O Si Si O O O O Si O O O O O Si O Si O O O O O Si O Si O Si O O O O O O O O O Si O Si Si Si Si O Si O O O O O Si Si O O O O O O Si O Hf O Hf O O O O O O O O O Hf O Hf Hf O O O O O O Hf Hf O Hf Hf O O O O O O Hf Hf O Hf Hf Hf O O Hf O Hf O O Hf O Hf O O Hf Hf O Hf O O O O O O Hf O O O O Hf O Hf O O O O O Eu O Eu Eu Eu O O", "tags": "0110000100011010001011010101101001010110101110000001011100011110110101012221211111212112122112121111211222211121222122222222121122211122112211111111111111", "positions_angstrom": [[4.136, 7.156, 6.47], [7.796, 9.699, 12.155], [7.669, 2.359, 11.086], [8.192, 3.64, 8.788], [0.783, 10.255, 6.122], [3.46, 0.611, 9.154], [5.888, 6.121, 8.689], [4.102, 6.248, 11.786], [10.328, 5.417, 8.067], [1.398, 2.364, 6.615], [1.23, 7.497, 6.041], [8.87, 4.394, 15.219], [9.192, 9.939, 11.268], [1.045, 3.868, 6.191], [2.641, 2.792, 10.186], [9.166, 0.664, 8.987], [3.33, 0.616, 7.547], [4.938, 7.411, 9.085], [5.018, 6.118, 13.081], [4.761, 0.127, 7.007], [3.443, 7.587, 14.912], [8.686, 5.651, 14.077], [5.347, 4.935, 7.666], [2.715, 0.908, 12.013], [4.253, 4.158, 8.576], [7.862, 8.07, 11.733], [7.31, 9.97, 7.223], [1.164, 6.286, 10.089], [9.355, 8.325, 11.008], [4.71, 5.647, 6.351], [8.626, 3.401, 10.337], [0.608, 2.029, 7.996], [0.932, 1.259, 5.486], [1.064, 0.596, 10.125], [3.703, 7.352, 8.029], [4.061, 4.78, 11.106], [5.804, 9.42, 7.291], [5.147, 2.408, 10.633], [9.46, 4.786, 12.845], [8.168, 1.87, 6.841], [10.479, 1.498, 9.377], [9.794, 10.191, 6.718], [8.12, 9.863, 13.741], [6.555, 0.141, 11.655], [2.593, 6.702, 12.231], [0.265, 6.257, 5.598], [1.03, 7.616, 7.67], [5.348, 8.243, 6.223], [2.071, 10.156, 7.14], [5.714, 8.797, 8.795], [7.937, 3.423, 7.215], [10.105, 2.76, 10.322], [8.584, 0.428, 7.465], [2.544, 1.179, 10.419], [4.067, 3.553, 10.09], [1.106, 6.51, 11.701], [6.418, 3.913, 7.038], [10.377, 4.962, 6.504], [2.784, 7.264, 5.613], [4.554, 7.319, 10.643], [0.064, 7.744, 11.935], [8.692, 4.648, 11.426], [6.102, 2.212, 13.187], [0.256, 6.779, 8.835], [2.481, 1.065, 13.65], [0.459, 5.265, 12.542], [2.973, 2.084, 6.917], [9.57, 7.71, 9.511], [0.846, 8.879, 5.271], [2.701, 2.623, 14.245], [8.918, 4.305, 6.26], [6.27, 1.774, 11.634], [3.612, 0.357, 22.665], [10.232, 7.355, 21.202], [6.098, 2.106, 20.902], [9.17, 5.576, 18.524], [6.096, 5.605, 20.909], [4.84, 7.386, 19.12], [6.94, 1.98, 17.997], [9.911, 4.74, 16.404], [5.188, 5.76, 17.246], [0.232, 7.312, 15.211], [0.847, 9.103, 20.909], [2.344, 3.914, 18.271], [0.845, 5.606, 20.915], [1.938, 7.452, 16.105], [1.091, 0.49, 14.285], [2.319, 2.106, 22.294], [4.734, 6.123, 15.052], [8.861, 3.854, 22.67], [8.822, 2.111, 20.706], [10.087, 7.353, 19.095], [9.887, 0.282, 18.967], [3.574, 2.112, 20.71], [8.182, 7.179, 17.411], [10.232, 3.855, 21.198], [3.118, 1.991, 18.606], [5.009, 4.024, 15.404], [4.778, 2.075, 14.794], [5.865, 0.376, 17.443], [6.097, 9.104, 20.906], [2.775, 5.523, 16.275], [10.157, 3.947, 19.074], [3.573, 9.103, 20.713], [3.61, 3.855, 22.668], [8.819, 5.604, 20.713], [2.318, 5.604, 22.298], [3.228, 9.162, 18.6], [4.741, 9.125, 17.158], [9.088, 9.016, 18.478], [2.318, 9.104, 22.297], [0.653, 0.278, 16.232], [8.861, 0.358, 22.66], [8.859, 7.355, 22.672], [7.567, 9.104, 22.294], [9.569, 9.428, 16.546], [10.235, 0.356, 21.193], [6.42, 3.854, 22.719], [3.569, 5.604, 20.712], [7.569, 2.106, 22.29], [3.609, 7.354, 22.666], [4.985, 0.356, 21.195], [6.422, 0.357, 22.719], [1.169, 3.854, 22.725], [3.507, 5.563, 18.489], [7.567, 5.604, 22.297], [6.339, 7.302, 15.504], [5.988, 3.721, 17.33], [1.172, 0.356, 22.72], [1.169, 7.357, 22.729], [6.419, 7.356, 22.722], [7.143, 9.427, 18.134], [4.694, 0.414, 19.082], [2.201, 0.294, 19.024], [4.981, 3.855, 21.194], [8.821, 9.101, 20.711], [4.8, 3.822, 19.003], [2.394, 7.256, 18.222], [0.847, 2.107, 20.906], [4.982, 7.353, 21.196], [6.324, 0.902, 15.528], [6.127, 7.63, 17.519], [7.553, 4.554, 18.26], [4.466, 1.992, 16.963], [7.58, 3.59, 15.663], [1.702, 1.79, 16.996], [1.953, 9.352, 16.841], [8.692, 7.903, 15.157], [9.513, 3.471, 13.901], [9.029, 2.217, 18.386], [8.148, 1.489, 14.609], [1.579, 3.735, 16.121], [3.807, 0.405, 14.286], [9.573, 1.63, 16.219]]}, "structure_after_r2SCAN": {"cell_angstrom": [10.5, 10.5, 28.0], "elements": "Si Si O O Si O O Si O Si Si Si O O O O Si Si O O O O Si O O O O O Si O Si O O O O O Si O Si O Si O O O O O O O O O Si O Si Si Si Si O Si O O O O O Si Si O O O O O O Si O Hf O Hf O O O O O O O O O Hf O Hf Hf O O O O O O Hf Hf O Hf Hf O O O O O O Hf Hf O Hf Hf Hf O O Hf O Hf O O Hf O Hf O O Hf Hf O Hf O O O O O O Hf O O O O Hf O Hf O O O O O Eu O Eu Eu Eu O O", "tags": "0110000100011010001011010101101001010110101110000001011100011110110101012221211111212112122112121111211222211121222122222222121122211122112211111111111111", "positions_angstrom": [[4.136, 7.156, 6.47], [7.759, 9.726, 12.017], [7.747, 2.378, 11.074], [8.192, 3.64, 8.788], [0.783, 10.255, 6.122], [3.46, 0.611, 9.154], [5.888, 6.121, 8.689], [4.102, 6.277, 11.747], [10.328, 5.417, 8.067], [1.398, 2.364, 6.615], [1.23, 7.497, 6.041], [8.994, 4.505, 15.027], [9.185, 9.92, 11.162], [1.045, 3.868, 6.191], [2.628, 2.778, 10.174], [9.166, 0.664, 8.987], [3.33, 0.616, 7.547], [4.938, 7.411, 9.085], [5.134, 6.107, 12.932], [4.761, 0.127, 7.007], [3.719, 7.816, 14.671], [8.817, 5.756, 13.88], [5.347, 4.935, 7.666], [2.79, 0.88, 11.972], [4.253, 4.158, 8.576], [7.796, 8.089, 11.626], [7.31, 9.97, 7.223], [1.236, 6.387, 10.055], [9.311, 8.302, 10.95], [4.71, 5.647, 6.351], [8.676, 3.423, 10.302], [0.608, 2.029, 7.996], [0.932, 1.259, 5.486], [1.07, 0.575, 10.118], [3.703, 7.352, 8.029], [3.935, 4.819, 11.067], [5.804, 9.42, 7.291], [5.192, 2.481, 10.512], [9.56, 4.859, 12.678], [8.168, 1.87, 6.841], [10.49, 1.483, 9.376], [9.794, 10.191, 6.718], [8.155, 9.908, 13.574], [6.544, 0.193, 11.511], [2.626, 6.806, 12.233], [0.265, 6.257, 5.598], [1.03, 7.616, 7.67], [5.348, 8.243, 6.223], [2.071, 10.156, 7.14], [5.714, 8.797, 8.795], [7.937, 3.423, 7.215], [10.145, 2.762, 10.311], [8.584, 0.428, 7.465], [2.551, 1.166, 10.409], [4.03, 3.577, 10.076], [1.16, 6.582, 11.666], [6.418, 3.913, 7.038], [10.377, 4.962, 6.504], [2.784, 7.264, 5.613], [4.537, 7.358, 10.621], [-0.005, 7.714, 11.917], [8.754, 4.74, 11.283], [6.114, 2.336, 13.023], [0.256, 6.779, 8.835], [2.568, 1.157, 13.595], [0.581, 5.251, 12.397], [2.973, 2.084, 6.917], [9.536, 7.666, 9.473], [0.846, 8.879, 5.271], [2.812, 2.762, 14.036], [8.918, 4.305, 6.26], [6.292, 1.832, 11.516], [3.91, 0.607, 22.358], [10.53, 7.604, 20.894], [6.396, 2.355, 20.594], [9.391, 5.812, 18.281], [6.394, 5.854, 20.602], [5.133, 7.619, 18.837], [7.093, 2.191, 17.768], [10.038, 4.875, 16.187], [5.475, 5.978, 17.001], [0.524, 7.321, 15.008], [1.144, 9.353, 20.602], [2.624, 4.186, 18.026], [1.142, 5.855, 20.608], [2.214, 7.699, 15.862], [1.182, 0.626, 14.249], [2.617, 2.355, 21.986], [4.938, 6.307, 14.883], [9.158, 4.103, 22.363], [9.119, 2.36, 20.399], [10.348, 7.588, 18.799], [10.185, 0.486, 18.56], [3.872, 2.362, 20.402], [8.383, 7.39, 17.213], [10.529, 4.105, 20.891], [3.328, 2.244, 18.363], [5.119, 4.193, 15.222], [4.868, 2.25, 14.638], [6.068, 0.588, 17.193], [6.394, 9.354, 20.599], [3.073, 5.803, 16.061], [10.449, 4.234, 18.795], [3.87, 9.353, 20.406], [3.908, 4.104, 22.361], [9.116, 5.854, 20.406], [2.616, 5.853, 21.991], [3.478, 9.414, 18.331], [4.964, 9.346, 16.882], [9.3, 9.22, 18.208], [2.616, 9.353, 21.99], [0.814, 0.499, 16.241], [9.158, 0.607, 22.353], [9.157, 7.604, 22.364], [7.865, 9.353, 21.987], [9.815, 9.554, 16.284], [10.533, 0.605, 20.886], [6.717, 4.103, 22.412], [3.867, 5.854, 20.404], [7.867, 2.355, 21.983], [3.907, 7.604, 22.359], [5.282, 0.605, 20.888], [6.719, 0.606, 22.412], [1.467, 4.103, 22.418], [3.787, 5.816, 18.235], [7.865, 5.853, 21.989], [6.574, 7.479, 15.249], [6.202, 3.922, 17.09], [1.47, 0.606, 22.412], [1.467, 7.606, 22.422], [6.717, 7.605, 22.415], [7.381, 9.671, 17.818], [4.911, 0.629, 18.818], [2.431, 0.532, 18.745], [5.279, 4.104, 20.887], [9.119, 9.351, 20.404], [5.057, 4.076, 18.749], [2.68, 7.505, 17.975], [1.145, 2.356, 20.599], [5.28, 7.602, 20.888], [6.466, 1.107, 15.3], [6.357, 7.878, 17.227], [7.823, 4.712, 17.982], [4.634, 2.184, 16.747], [7.687, 3.733, 15.446], [1.845, 2.095, 16.828], [2.188, 9.578, 16.605], [8.939, 8.022, 14.894], [9.619, 3.559, 13.716], [9.216, 2.521, 18.088], [8.329, 1.57, 14.33], [1.78, 4.024, 15.854], [3.901, 0.549, 14.257], [9.714, 1.791, 15.975]]}, "run_times": ["melt and quench of 2 cells with the learned potential PET-MAD, 64 runs (154 atoms): 1,886 to 5,614 s each on 4 vCPUs (AMD EPYC, Intel Xeon).", "r²SCAN relaxation in VASP, 127 runs (154 atoms): 874 to 3,984 s each on 16 vCPUs (AMD EPYC, Intel Xeon).", "HSE06 single point in VASP, 4 runs (154 atoms): 1,485 to 1,872 s each on 16 vCPUs (AMD EPYC, Intel Xeon)."]}